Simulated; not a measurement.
{"formula": "MoS2", "space_group": "P6_3/mmc", "property": "point defect", "of": {"defect": "interstitial O"}, "method": {"name": "HSE06 supercell at one k-point, with the atoms relaxed from where r²SCAN+rVV10 left them after a search in PBEsol, and corrected for its size, with r²SCAN+rVV10's changes of energy in a larger supercell of 114 atoms", "program": "VASP 6.6.1, with our DFT code for the band gap and the permittivities, and pydefect 0.10.1 for the correction", "known_error": "This sort of defect wasn't checked systematically, but donors' levels deeper than 0.1 eV were 0.3 eV from measured ones on average, and anion vacancies' 0.5 eV; those tests had no larger supercell and no relaxation in the hybrid. This method failed a later check on impurities of many sorts, though it would have passed without the cases in Ge. It missed 11 of 52 measured levels, and we allowed at most a fifth. With each missed one put at a band edge, it was off by 17% of the gap on average, and a guess of mid-gap by 24%. That leaves out 54 more, which it hadn't settled or hadn't been run for. Of the 33 in hosts other than Ge it missed 2, and was off by 9%, against that guess's 24%."}, "notes": ["Charges from 0 to −2 were calculated, in a supercell of 54 atoms whose images lie 9.5 Å apart. There, at one mean-value k-point, away from Γ, VASP relaxed eleven defect structures with PBEsol, and then, with r²SCAN+rVV10, the best at each charge that the defect held. A relaxation stops, often at its first step in the second functional, once it is predicted to gain under 4 meV more in the first or 8 meV in the second, and that gain is counted. One that runs out of steps may have up to 50 meV left. The size correction (after Kumagai and Oba) uses a static permittivity of 5.8 to 14.8 by axis.", "Only its likeliest places were calculated, so a lower one may have been missed. Only the nearest neighbours are listed, so longer bonds may be left out."], "caution": "The crystal's structure or ground state is in some doubt; see the notes after the results.", "structure": {"cell": {"a": 3.173, "c": 12.435}, "sites": [["Mo", "2c", "1/3", "2/3", 0.25], ["S", "4f", "1/3", "2/3", 0.6249]], "relaxed_in": "r²SCAN+rVV10", "starting_structure": "a measured one from the Crystallography Open Database"}, "values": {"host_band_gap_eV": 1.44, "stable_charges": [0], "further_charges_may_be_stable": true, "transition_levels": []}, "ground_state": {"method": "r²SCAN+rVV10", "program": "our DFT code", "energy_above_hull_meV_per_atom": 0, "magnetic_order": "none"}, "notes_on_the_results": {"notes": ["VASP then relaxed the perfect cell and two of the defect's structures in HSE06, on the same lattice but without dispersion forces. The perfect cell's atoms moved by up to 0.02 Å, which gained 0.18 eV, and the defect's structures were given the same moves beforehand. The valence-band top is the perfect cell's highest level, moved by r²SCAN's step from its k-point to the true top. The gap of 1.44 eV is HSE06's by our DFT code on r²SCAN's structure, less the 0.03 eV by which relaxing narrowed it at the cell's k-point.", "With r²SCAN+rVV10, VASP also relaxed the states that are stable or nearly so in a larger supercell, of 114 atoms whose images lie 13.8 Å apart, and corrected them likewise. That changed their energies by −0.05 eV at 0. HSE06 wasn't run in that cell, and its energies at those charges are given the same changes.", "The defect is neutral at every Fermi level, with no level found in the gap. No positive state was found to be stable in the gap. No negative state was found to be stable in the gap.", "Counting from the valence-band top, the study from r²SCAN+rVV10's energies, in HSE06's gap of 1.47 eV on r²SCAN's structure, has no level in the gap.", "At a charge of 0, it has 1 S at 1.45 Å.", "The defect's own relaxation in HSE06 gained 0.06 eV at 0 and 0.00 eV at −2.", "No run was made at a positive charge, since the search stops where PBEsol shows no level of the defect's own for more holes, so such a state isn't ruled out.", "The functionals r²SCAN+rVV10, HSE06 and DD-RSH-CAM agree that this defect stays neutral, with no donor or acceptor level. Further charges may be stable in each. These results aren't independent: each hybrid starts from r²SCAN+rVV10's structures and spins and tries no other charge, and r²SCAN+rVV10 takes HSE06's band edges.", "Across a series of dopants between the atoms in this crystal, r²SCAN+rVV10 and HSE06 mostly agree on the trend of the levels that both give as values. Among 18 dopants, 64 pairs of those levels have the same charges and lie at least 5% of the gap apart in some functional, and both put 55 of these pairs in the same order. That leaves out any level that one of them doesn't settle, on which they may agree less. On whether a dopant can turn positive, negative, both or neither anywhere in the gap, they agree for 22 of the 23 whose stable charges both give. DD-RSH-CAM has too few of those levels to be compared.", "The remaining notes are on the crystal's structure and ground state.", "At its size, the gap in r²SCAN+rVV10 is typically 20 to 40% too narrow, by our tests, and can be under half the real one."]}, "run_times": {"this_property": ["Our DFT code, r²SCAN single point, 2 runs (6 atoms): 4 s (98 k-points) and 9 s (432 k-points) on 4 vCPUs (Intel Xeon).", "Our DFT code, r²SCAN single point with band energies, 4 runs (6 atoms): from 7 s (98 k-points, bands at 8 k-points) to 11 s (98 k-points, bands at 79 k-points) on 4 vCPUs (Intel Xeon), summing to 34 s.", "Our DFT code, HSE06 single point with band energies (6 atoms, 243 k-points, bands at 4 k-points): 47 s on 16 vCPUs (Intel Xeon).", "Our DFT code, r²SCAN DFPT Γ-point phonons, permittivity and Born charges with their ground state (6 atoms, 243 k-points, further k-points of its own for the field's response): 12 s on 16 vCPUs (Intel Xeon).", "pydefect, finite-size charge corrections, 7 runs: 2 to 3 s each on 4 vCPUs (AMD EPYC), summing to 16 s.", "Its runs, timed or not, include those on the perfect crystal, and the semilocal search for the defect's structures."]}}